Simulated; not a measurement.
{"formula": "Cu2O", "space_group": "Pn-3m", "property": "phonon-limited carrier mobility", "of": {"carriers": "holes"}, "method": {"name": "Iterated Boltzmann equation with all phonons and electron–phonon matrix elements in PBEsol at the structure given, dipoles and quadrupoles included, on bands that our own script fitted to HSE06's, with spin–orbit coupling in the bands but not in the permittivities", "program": "ABINIT 10.8.3, and our DFT code for HSE06's bands", "known_error": "It leaves out defects, dopants, polarons and two-phonon scattering, and in our tests ten mobilities of crystals without oxygen came out 0.7 to 3.2 times those measured, and those of KTaO₃'s and anatase's electrons, which lie in bands of d states, five and eight times."}, "notes": ["The remaining notes are on the crystal's structure and ground state.", "r²SCAN binds monovalent Cu in oxides too weakly against divalent Cu and the metal, by about 0.1 eV for each Cu atom in our test against measurement. So it makes Cu₂O unstable against CuO and Cu, though the real one is stable.", "r²SCAN puts Cu's and Ag's filled d levels too high, so such a compound's gap is typically 0.8 to 1.5 eV too narrow, and can close."], "values": {"drift_mobility_300K_cm2_per_V_s": 210, "weighted_mobility_300K_cm2_per_V_s": 160, "diffusion_coefficient_300K_cm2_per_s": 5.4, "momentum_relaxation_time_300K_fs": 160, "acoustic_branches_share_of_resistance_to_nearest_5_percent": 5, "conductivity_mass_300K_in_electron_masses": 1.3, "density_of_states_mass_of_all_valleys_300K_in_electron_masses": 0.83, "effective_density_of_states_300K_1e19_per_cm3": 1.9, "modelled_seebeck_coefficient_at_1e18_per_cm3_300K_microvolt_per_K": 460, "modelled_highest_power_factor_300K_microwatt_per_cm_K2": 32, "electronic_permittivity": 7.2, "static_permittivity": 8.1, "highest_phonon_energy_meV": 83}, "structure": {"origin_choice": 2, "cell": {"a": 4.246}, "sites": [["Cu", "4b", 0, 0, 0], ["O", "2a", 0.25, 0.25, 0.25]], "relaxed_in": "r²SCAN", "starting_structure": "a measured one from the Crystallography Open Database"}, "measured": ["The measured hole mass is 0.575 mₑ, for the Γ₇⁺ valence band, by time-resolved cyclotron resonance (quoted by Schöne et al., arXiv:1705.09521, 2017).", "The measured hole mass is 0.58 mₑ, for the light hole, by cyclotron resonance (quoted by Artyukhin et al., Scientific Reports, 2018).", "The measured static permittivity is about 7.5 (quoted by Walther et al., arXiv:1807.05896, 2018).", "The measured electronic permittivity is 6.46 (quoted by Cipriano et al., Journal of Chemical Theory and Computation, 2020).", "A static permittivity can change greatly with temperature where a phonon is soft."], "ground_state": {"method": "r²SCAN", "program": "our DFT code", "energy_above_hull_meV_per_atom": 27, "magnetic_order": "none"}, "notes_on_the_results": {"notes": ["The holes lie in one valley at Γ.", "The permittivities are PBEsol's, with its gap widened by 1.55 eV, as much as HSE06 widens it between PBEsol's edges. 1/ε∞ − 1/ε₀, together with the polar phonons' energy, sets how strongly those of long wavelength scatter. At shorter wavelengths the scattering keeps more of PBEsol's own screening.", "The Seebeck coefficient and the power factor are from a model with these carriers alone, in which the conductivity is a power of the energy, fitted to the Boltzmann equation's solution. The power factor is the highest within the doping that the model covers, at about 5 × 10¹⁹ per cm³. The model leaves out scattering by dopants, screening by their carriers, and phonon drag. In our tests on 19 samples of seven crystals, within the doping that it covers, it gave 0.3 to 1.4 times the measured Seebeck coefficients, and typically 0.8 times. It gave 1.2 to 6 times four measured power factors. With a third as many wavevectors the power factor is 18% higher. On that mesh the mobility changes the other way, so the difference comes from the model's fitted exponent or the density-of-states mass.", "With PBEsol's own bands (conductivity mass 1.4 mₑ) and electronic permittivity (9.9), the mobility would be about 1.2 times as high. With a third as many wavevectors for the carriers, the mobility is 16% lower, so a finer mesh would probably raise it further."]}, "run_times": {"this_property": ["ABINIT, PBEsol search for band valleys with its ground state (6 atoms, bands with spin–orbit coupling): 19 min on 32 vCPUs (AMD EPYC).", "ABINIT, PBEsol DFPT electron–phonon coupling with its ground state and iterative Boltzmann mobilities (6 atoms, 4×4×4 q-mesh, k-meshes up to 32×32×32 near the band edge, bands with spin–orbit coupling): 3.1 h on 60 vCPUs (AMD EPYC)."]}}